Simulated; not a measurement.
{"formula": "Sc3SnSe2", "space_group": "Immm", "property": "orbital make-up of the electronic states", "method": {"name": "r²SCAN, with Löwdin's projections of the states", "program": "our DFT code", "known_error": "In our tests on 61 crystals, our DFT code and VASP agreed within 0.05 eV on a centre and 1 point on a share nine times in ten, but another choice of orbitals often changes a share by 10 to 60% of itself, and typically moves a centre by 0.1 eV, or by 0.3 for an early metal's d and 0.7 for a metal's p."}, "notes": ["Our DFT code projects the states on free atoms' orbitals, made orthogonal by Löwdin's method, and our own script averages over energy, so counts and shares are approximate.", "A shell's centre is the mean energy of the middle 80% of its filled states, over all its element's atoms, and its marks are the means around their 10% and 90% points. Its count includes its share of the bonds, so a formally empty shell has one too.", "Energies are from the Fermi level, and states are counted down to −17 eV. A shell may have gaps between its marks, so its centre is a mean and needn't be a level. Weight in a distant band can pull a mark far out, and the centre too.", "Densities of states are of both spins, and are converged to about 5%, except beside narrow peaks and in dips. Those at the Fermi level are averaged over about 0.1 eV, so beside a steep edge they take in its tail.", "The rest of the states lies in shells that aren't named, such as most elements' outer s, or in no orbital, as between the atoms. Most metals' empty p shells aren't projected on, so their neighbours' counts and shares take in part of that weight.", "The d shell of Sc is wide enough to take in part of the neighbours' states, so its weight in the filled states and at the Fermi level can be too high.", "These states are calculated without spin–orbit coupling, which would split Se 4p and Sn 5p."], "values": {"filled_shells": {"Sc 3d": {"electrons_per_atom": 1.9, "centre_eV": -2.89, "lower_mark_eV": -7.4, "upper_mark_eV": -0.4}, "Sn 5s": {"electrons_per_atom": 1.4, "centre_eV": -7.85, "lower_mark_eV": -8.5, "upper_mark_eV": -5.5}, "Sn 5p": {"electrons_per_atom": 3.4, "centre_eV": -2.18, "lower_mark_eV": -4.9, "upper_mark_eV": -1.1}, "Se 4p": {"electrons_per_atom": 4.8, "centre_eV": -4.91, "lower_mark_eV": -6.0, "upper_mark_eV": -3.7}}, "states_at_the_fermi_level_per_eV_per_atom": 0.37, "mean_states_per_eV_per_atom_in_ranges_from_the_fermi_level": {"−1.5 to 0 eV": 0.25, "−0.3 to 0 eV": 0.3, "0 to 0.3 eV": 0.44, "0 to 1.5 eV": 1.04}, "shares_at_the_fermi_level_percent": {"Sc 3d": 82, "Sn 5p": 7, "Se 4p": 5, "the rest": 6}, "states_at_the_fermi_level_per_eV_per_atom_of_its_element": {"Sc 3d": 0.62, "Sn 5s": 0.004, "Sn 5p": 0.16, "Se 4p": 0.051}}, "structure": {"cell": {"a": 3.948, "b": 5.632, "c": 11.959}, "sites": [["Sc", "2a", 0, 0, 0], ["Sc", "4i", 0, 0, 0.3279], ["Sn", "2d", 0.5, 0, 0.5], ["Se", "4j", 0.5, 0, 0.1653]], "relaxed_in": "r²SCAN", "starting_structure": "a calculated one from the Alexandria database"}, "ground_state": {"method": "r²SCAN", "program": "our DFT code", "energy_above_hull_meV_per_atom": 51, "magnetic_order": "none"}, "notes_on_the_results": {"notes": ["Within 1.5 eV of the Fermi level the density of states, per eV and atom and averaged over about 0.1 eV, is highest (2.34) at the upper end of that range. Within 1.5 eV of the Fermi level it is lowest (0.19) at −0.70 eV."]}, "run_times": {"this_property": ["Our DFT code, r²SCAN single point with density of states (6 atoms, 10×10×10 k-mesh, 18×18×18 k-mesh for the density of states): 27 s on 16 vCPUs (AMD EPYC)."]}}